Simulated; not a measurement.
{"material": "amorphous SiO₂/largely crystalline HfO₂ with an oxide layer of 50% B and 50% Ca, at 10.9×10¹⁴ cations/cm²", "family": "thinner and thicker dipole layers between amorphous silica and largely crystalline hafnia", "design": {"dopant": "B", "codopant": "Ca", "share": 50, "cations": 12}, "added_cations_1e14_per_cm2": {"B": 5.44, "Ca": 5.44}, "method": "Learned potentials made this structure. NEP89 quenched the two films, and PET-MAD relaxed them, and then, with every mass set to 25 u, melted the middle of the stack at 5000 K, held it at 3200 K for 4.5 ps, cooled it to 1400 K in 9 ps and then to 100 K, and relaxed it. r²SCAN at 500 eV (PAW, Γ point, dipole correction) then relaxed it for up to 12 steps, towards 0.12 eV/Å. Atoms tagged 0 stayed where the potentials put them, and those tagged 2 moved as one body. The undoped stacks' and crystalline oxides' values were calculated beforehand in the DFT code, with the same PAW files. A threshold shift is the vacuum step of a blank, which is the same stack with a layer of HfO₂, less this stack's. The blank's layer has as many cations as this one. What HSE06 adds to the blank is taken from a blank with eight. No cell was tested for whether bonds still join the silica to the hafnia.", "check_against_measurements": "At this dose the method failed its check. With La, Al and Y, mean shifts from the blank were 0.37 V off, where predicting no shift gives 0.29, though the three came out in the measured order. From the stack with no layer, which wasn't the check's zero, they were 0.20 V off. The measured values were interpolated or scaled from other doses, and the other elements and quantities are unchecked at this one. No measured shift was compared for B. No measured shift was compared for Ca.", "limits": "There is no silicon channel, gate metal or fixed charge, and the layer was put at the interface by hand. The potentials have no explicit long-range electrostatics. PET-MAD's energies favour large dipoles more than r²SCAN's do, so it probably exaggerates differences between layers. The slab's free faces can set its gap. The melt's height is fixed by an assumed volume for each oxide, which the added thickness mostly repeats.", "note": "This is one small glass. Its step scatters from glass to glass by 0.6 to 1.2 V, depending on the layer, so only the mean of many is a prediction. A state's shares are as the DFT code divides it among the atoms, and another division would give other shares.", "zero_of_the_shifts": "The blank only adds HfO₂ to HfO₂, which should shift nothing, yet its vacuum step lies 0.41 ± 0.05 V from that of the stack with no layer, for an unknown cause. So the zero of these shifts is unsure by about that much, and those from the blank were mostly more negative than the measured ones.", "threshold_shift_of_all_cells_V": {"mean": -0.853, "standard_error": 0.074, "cells": 128, "mean_from_the_stack_with_no_layer": -0.443}, "r2SCAN": {"vacuum_step_hafnia_less_silica_eV": 0.088, "slab_gap_eV": 4.068, "highest_filled_state_shares": {"O": 0.94, "Si": 0.0, "Hf": 0.05, "B": 0.0, "Ca": 0.01}, "lowest_empty_state_shares": {"O": 0.69, "Si": 0.27, "Hf": 0.01, "B": 0.01, "Ca": 0.02}, "threshold_shift_V": -1.427, "largest_force_left_eV_per_angstrom": 0.08, "dopants": {"B": {"effective_coordination_number": 2.95, "oxygen_bond_angstrom": 1.373, "share_of_its_oxygens_on_Si": 0.12, "share_of_its_oxygens_on_Hf": 0.62}, "Ca": {"effective_coordination_number": 5.45, "oxygen_bond_angstrom": 2.374, "share_of_its_oxygens_on_Si": 0.21, "share_of_its_oxygens_on_Hf": 0.68}}, "Si_O_Si_bridges": 45, "oxygens_on_one_Si": 6, "O_O_bonds": 0}, "structure_from_the_learned_potentials": {"cell_angstrom": [10.5, 10.5, 30.0], "elements": "O O O O O O O O O O Si O O Si O Si O Si Si Si O O Si O Si Si O O O O O O O O O Si Si Si Si O O O O Si Si Si Si O O O O O O Si O Si Si Si O Si Si O O O Si O O O O O O O Hf O O Hf O O O Hf Hf O Hf O Hf Hf Hf Hf O Hf O O Hf O O O Hf Hf Hf O O O O O O O O O O O O Hf Hf O Hf Hf O O O Hf O O Hf O O O O O Hf O O O O O O Hf O O Hf O O O O Hf B O O Ca O O O O O O B Ca Ca Ca Ca B O O B O O B O O Ca B O", "tags": "000000101001100110010111001110000001011111110011010100101011101010111111111211222211112211212122112222211112221211221211111121212122122122112222111111111111111111111111111", "positions_angstrom": [[5.554, 1.892, 6.441], [6.562, 4.452, 5.933], [10.26, 9.547, 7.879], [0.335, 1.472, 8.997], [4.855, 10.169, 7.806], [3.696, 0.195, 5.465], [9.156, 4.355, 12.077], [0.95, 10.071, 5.552], [0.947, 8.449, 12.64], [6.982, 8.707, 7.907], [5.445, 3.518, 6.736], [3.385, 7.571, 14.108], [4.772, 0.695, 11.727], [2.313, 3.588, 6.369], [0.058, 5.784, 8.144], [3.697, 6.85, 9.886], [0.899, 5.692, 12.712], [0.138, 5.9, 6.53], [1.889, 1.726, 8.601], [4.229, 7.568, 12.778], [4.656, 7.613, 8.711], [2.197, 6.586, 9.33], [0.1, 7.07, 12.372], [7.901, 3.651, 9.839], [2.177, 0.62, 5.925], [10.296, 10.442, 9.207], [6.376, 3.97, 11.959], [2.2, 0.178, 12.191], [8.2, 1.998, 11.839], [8.821, 9.131, 5.848], [3.919, 3.954, 6.278], [5.776, 3.847, 8.325], [0.394, 7.495, 6.18], [2.238, 0.575, 7.534], [6.264, 9.827, 5.665], [5.786, 9.898, 11.715], [7.304, 8.705, 6.293], [3.248, 1.232, 11.51], [0.708, 5.976, 9.624], [7.209, 6.322, 14.628], [8.859, 0.128, 9.955], [6.618, 5.835, 10.29], [3.564, 7.739, 11.262], [0.287, 4.37, 11.973], [7.601, 5.665, 6.376], [6.919, 4.729, 9.129], [8.597, 0.474, 11.53], [5.292, 8.836, 12.828], [7.612, 5.646, 7.998], [4.228, 5.374, 10.439], [9.173, 5.46, 5.929], [9.982, 0.101, 12.312], [2.057, 3.175, 7.917], [10.387, 9.056, 6.336], [0.801, 9.677, 10.234], [5.102, 0.3, 6.322], [5.566, 5.318, 11.426], [5.566, 8.991, 8.671], [0.727, 4.523, 10.401], [0.853, 9.858, 11.836], [7.9, 3.52, 11.458], [7.103, 7.134, 5.838], [0.94, 3.076, 12.692], [1.957, 2.213, 5.503], [8.802, 6.305, 14.76], [1.336, 4.87, 6.019], [5.791, 9.403, 10.192], [5.178, 6.226, 12.676], [8.935, 6.813, 16.358], [10.384, 6.942, 10.723], [2.817, 1.594, 9.983], [7.332, 10.155, 12.081], [4.806, 3.043, 19.426], [1.322, 9.658, 19.963], [8.408, 7.035, 20.861], [1.343, 7.215, 23.002], [3.004, 6.946, 18.875], [8.307, 4.543, 20.496], [8.342, 5.85, 24.478], [10.093, 4.55, 24.107], [4.845, 1.966, 23.006], [4.845, 5.847, 24.475], [10.188, 5.522, 20.397], [0.55, 1.647, 15.765], [1.501, 3.008, 18.993], [10.332, 5.45, 16.947], [6.591, 9.799, 24.104], [6.595, 4.554, 24.105], [6.186, 3.114, 15.846], [10.047, 0.496, 20.186], [6.591, 8.326, 22.713], [1.404, 4.378, 20.547], [1.342, 1.964, 23.007], [4.487, 9.65, 19.97], [1.341, 8.655, 24.528], [8.341, 0.597, 24.482], [4.769, 8.071, 18.673], [9.829, 0.49, 16.919], [10.091, 9.801, 24.106], [3.094, 3.076, 22.721], [10.093, 3.076, 22.719], [8.34, 8.656, 24.525], [4.846, 3.406, 24.532], [3.561, 10.432, 15.731], [0.367, 9.318, 17.228], [4.829, 6.968, 20.72], [4.846, 4.47, 20.84], [4.839, 0.597, 24.477], [10.093, 8.326, 22.715], [3.093, 8.328, 22.715], [5.283, 9.566, 17.25], [8.342, 7.214, 23.0], [3.078, 5.65, 20.446], [1.326, 6.917, 20.856], [4.842, 7.215, 23.001], [3.094, 4.55, 24.108], [1.275, 1.716, 20.837], [1.343, 5.846, 24.476], [8.222, 3.559, 17.05], [6.543, 5.726, 20.423], [8.69, 0.909, 18.518], [1.403, 3.688, 16.786], [1.269, 8.11, 18.606], [3.243, 4.308, 18.747], [8.344, 3.407, 24.532], [0.49, 1.359, 18.51], [10.09, 5.798, 22.52], [3.07, 8.978, 17.562], [8.343, 1.964, 23.007], [4.69, 1.706, 20.935], [1.342, 3.404, 24.535], [3.085, 0.548, 22.521], [8.572, 1.816, 20.814], [3.093, 5.799, 22.521], [10.088, 0.548, 22.522], [3.027, 0.395, 20.395], [4.842, 8.655, 24.528], [6.59, 0.549, 22.521], [8.116, 3.024, 19.079], [8.622, 9.332, 20.158], [1.34, 0.596, 24.48], [6.594, 5.799, 22.518], [6.595, 3.077, 22.718], [3.091, 9.802, 24.106], [2.109, 2.83, 13.352], [6.88, 7.783, 19.333], [6.386, 4.539, 18.805], [4.729, 1.629, 14.791], [6.397, 2.017, 18.875], [10.266, 6.707, 18.751], [3.2, 1.761, 18.882], [10.147, 4.12, 18.726], [9.398, 7.172, 13.455], [6.411, 0.223, 14.767], [3.982, 9.776, 16.827], [6.372, 8.451, 15.409], [6.6, 0.211, 20.196], [1.915, 8.693, 15.381], [3.258, 5.614, 16.872], [7.58, 0.379, 15.374], [5.165, 6.807, 17.115], [1.36, 6.698, 16.681], [7.441, 2.777, 16.201], [8.12, 1.626, 15.784], [3.237, 2.458, 12.625], [1.322, 2.735, 15.779], [2.28, 2.911, 14.706], [8.409, 9.865, 15.773], [6.742, 5.326, 16.624], [8.022, 8.126, 20.059], [9.765, 4.997, 15.01]]}, "structure_after_r2SCAN": {"cell_angstrom": [10.5, 10.5, 30.0], "elements": "O O O O O O O O O O Si O O Si O Si O Si Si Si O O Si O Si Si O O O O O O O O O Si Si Si Si O O O O Si Si Si Si O O O O O O Si O Si Si Si O Si Si O O O Si O O O O O O O Hf O O Hf O O O Hf Hf O Hf O Hf Hf Hf Hf O Hf O O Hf O O O Hf Hf Hf O O O O O O O O O O O O Hf Hf O Hf Hf O O O Hf O O Hf O O O O O Hf O O O O O O Hf O O Hf O O O O Hf B O O Ca O O O O O O B Ca Ca Ca Ca B O O B O O B O O Ca B O", "tags": "000000101001100110010111001110000001011111110011010100101011101010111111111211222211112211212122112222211112221211221211111121212122122122112222111111111111111111111111111", "positions_angstrom": [[5.554, 1.892, 6.441], [6.562, 4.452, 5.933], [10.26, 9.547, 7.879], [0.335, 1.472, 8.997], [4.855, 10.169, 7.806], [3.696, 0.195, 5.465], [9.128, 4.338, 12.019], [0.95, 10.071, 5.552], [1.072, 8.534, 12.541], [6.982, 8.707, 7.907], [5.445, 3.518, 6.736], [3.319, 7.553, 14.062], [4.808, 0.694, 11.7], [2.313, 3.588, 6.369], [0.058, 5.784, 8.144], [3.718, 6.823, 9.854], [0.852, 5.813, 12.593], [0.138, 5.9, 6.53], [1.889, 1.726, 8.601], [4.206, 7.526, 12.758], [4.656, 7.613, 8.711], [2.248, 6.572, 9.236], [0.147, 7.217, 12.187], [7.888, 3.629, 9.812], [2.177, 0.62, 5.925], [10.296, 10.442, 9.207], [6.346, 3.916, 11.924], [2.222, 0.304, 12.168], [8.156, 1.951, 11.794], [8.821, 9.131, 5.848], [3.919, 3.954, 6.278], [5.776, 3.847, 8.325], [0.394, 7.495, 6.18], [2.238, 0.575, 7.534], [6.264, 9.827, 5.665], [5.804, 9.878, 11.718], [7.304, 8.705, 6.293], [3.313, 1.274, 11.44], [0.756, 6.024, 9.564], [7.11, 6.682, 14.13], [8.861, 0.091, 9.938], [6.619, 5.815, 10.313], [3.562, 7.699, 11.233], [0.245, 4.458, 11.903], [7.601, 5.665, 6.376], [6.919, 4.729, 9.129], [8.6, 0.438, 11.511], [5.277, 8.79, 12.793], [7.612, 5.646, 7.998], [4.235, 5.336, 10.376], [9.173, 5.46, 5.929], [10.022, 0.147, 12.262], [2.057, 3.175, 7.917], [10.387, 9.056, 6.336], [0.873, 9.731, 10.19], [5.102, 0.3, 6.322], [5.535, 5.27, 11.411], [5.566, 8.991, 8.671], [0.696, 4.594, 10.342], [0.91, 9.955, 11.778], [7.88, 3.48, 11.429], [7.103, 7.134, 5.838], [1.015, 3.178, 12.508], [1.957, 2.213, 5.503], [8.68, 6.673, 14.342], [1.336, 4.87, 6.019], [5.777, 9.404, 10.186], [5.035, 6.11, 12.669], [8.764, 7.251, 15.908], [10.468, 7.085, 10.558], [2.872, 1.584, 9.917], [7.376, 10.047, 12.032], [4.79, 3.573, 18.862], [1.302, 10.214, 19.44], [8.376, 7.569, 20.296], [1.327, 7.768, 22.438], [2.976, 7.458, 18.325], [8.271, 5.071, 19.993], [8.327, 6.402, 23.914], [10.077, 5.102, 23.543], [4.829, 2.518, 22.441], [4.829, 6.399, 23.91], [10.145, 6.046, 19.878], [0.568, 2.179, 15.276], [1.491, 3.545, 18.478], [10.262, 5.946, 16.514], [6.575, 10.351, 23.54], [6.58, 5.106, 23.541], [6.197, 3.534, 15.317], [10.036, 1.02, 19.657], [6.576, 8.879, 22.148], [1.39, 4.938, 20.003], [1.326, 2.517, 22.442], [4.452, 10.192, 19.421], [1.326, 9.208, 23.963], [8.325, 1.149, 23.917], [4.735, 8.591, 18.176], [9.831, 1.013, 16.42], [10.075, 10.353, 23.541], [3.078, 3.628, 22.156], [10.077, 3.629, 22.155], [8.324, 9.208, 23.96], [4.83, 3.959, 23.967], [3.502, 10.817, 15.143], [0.341, 9.84, 16.761], [4.816, 7.51, 20.147], [4.835, 5.01, 20.276], [4.824, 1.149, 23.913], [10.077, 8.878, 22.151], [3.077, 8.88, 22.151], [5.238, 10.094, 16.727], [8.326, 7.767, 22.436], [3.07, 6.163, 19.883], [1.297, 7.487, 20.267], [4.826, 7.767, 22.436], [3.078, 5.102, 23.543], [1.272, 2.273, 20.279], [1.328, 6.398, 23.911], [8.206, 3.988, 16.532], [6.532, 6.258, 19.874], [8.667, 1.395, 17.986], [1.321, 4.248, 16.317], [1.229, 8.604, 18.166], [3.235, 4.845, 18.175], [8.328, 3.96, 23.967], [0.456, 1.912, 17.979], [10.074, 6.35, 21.955], [3.036, 9.456, 17.034], [8.327, 2.516, 22.442], [4.664, 2.25, 20.368], [1.326, 3.956, 23.97], [3.07, 1.101, 21.956], [8.55, 2.348, 20.266], [3.077, 6.352, 21.956], [10.073, 1.1, 21.957], [3.01, 0.945, 19.847], [4.827, 9.207, 23.964], [6.574, 1.101, 21.956], [8.095, 3.539, 18.571], [8.637, 9.868, 19.652], [1.324, 1.148, 23.915], [6.579, 6.351, 21.953], [6.58, 3.63, 22.153], [3.076, 10.354, 23.541], [2.221, 3.064, 13.117], [6.864, 8.393, 18.789], [6.401, 5.041, 18.279], [4.77, 2.03, 14.408], [6.379, 2.529, 18.324], [10.181, 7.242, 18.246], [3.177, 2.292, 18.315], [10.089, 4.638, 18.24], [9.329, 7.488, 13.048], [6.423, 0.612, 14.289], [3.94, 10.232, 16.274], [6.543, 8.863, 15.165], [6.58, 0.728, 19.643], [1.832, 9.129, 14.975], [3.228, 6.26, 16.204], [7.601, 0.813, 14.862], [5.214, 7.332, 16.641], [1.25, 7.213, 16.21], [7.456, 3.211, 15.669], [8.144, 2.08, 15.211], [3.329, 2.6, 12.413], [1.35, 3.25, 15.373], [2.439, 3.371, 14.424], [8.437, 10.318, 15.284], [6.624, 5.694, 16.107], [8.013, 8.68, 19.514], [9.659, 5.399, 14.622]]}, "run_times": ["melt and quench of 2 cells with the learned potential PET-MAD, 64 runs (171 atoms): 2,069 to 6,524 s each on 4 vCPUs (AMD EPYC, Intel Xeon).", "r²SCAN relaxation, 128 runs (171 atoms): 123 to 849 s each on 16 vCPUs (AMD EPYC, Intel Xeon).", "HSE06 single point, 4 runs (171 atoms): 473 to 707 s each on 16 vCPUs (AMD EPYC)."]}